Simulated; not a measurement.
{"reaction": "[Ga(NMe2)3]2 → 2 Ga(NMe2)3", "what": "Splitting the dimer of tris(dimethylamido)gallium, in the gas", "ligands": {"NMe2": "dimethylamido"}, "about": "Each species is calculated as one uncharged molecule in vacuum, in its lowest form found, whatever its form in a real solid, liquid or vapour. Molecules are chosen to fill series, and some have never been made.", "series": ["Splitting the dimer of M(NMe2)3, in the gas", "Splitting the dimer of GaZ3, in the gas"], "method": {"program": "The DFT code, in Gaussian basis sets, with all electrons and scalar relativity (X2C).", "structures": "Shapes, conformers and spins were searched with the learned potential OrbMol-v2. The lowest few of each spin were then relaxed in PBE0-D3(BJ), which also gave the harmonic vibrations. That used x2c-TZVPPall on C and H, and the energies' basis on other atoms.", "energies": "Single points on those structures, each with a search for lower electronic states, in x2c-TZVPPall (quadruple zeta from K on) with added diffuse functions, and with no counterpoise correction. Open shells are unrestricted, and so is a singlet where that lowers it. Each species has the spin that is lowest in ωB97M-V, which is the main method. ωB97M(2) is a double hybrid.", "thermal_terms": "An ideal gas at 1 bar, of rigid rotors with PBE0-D3(BJ)'s unscaled harmonic vibrations. The entropy of modes under about 100 cm⁻¹ is damped by Grimme's formula. Only one conformer counts, so entropies and free energies of floppy molecules are rough. All the methods share these terms, and the spin–orbit shift.", "charges_and_bond_orders": "Intrinsic charges and spin populations come from the DFT code's own form of intrinsic atomic orbitals, and bond orders are Wiberg–Mayer indices in similar orbitals.", "spin_orbit_coupling": "Only degenerate radicals' first-order lowering is counted, from their PBE0 orbitals, or for a free atom from the DFT code's built-in PBE atom."}, "check_against_measurements": "This reaction counts as unchecked, as the check had too few cases like it. On 20 measured enthalpies of splitting dimers (halides of Li, Na, K, Al, Ga, In, Sn and Fe, and Al2Me6), ωB97M-V is off by a mean of 5 kJ/mol (3.1%), and passes the marks that were set beforehand.", "check_of_the_search": "Of 139 random reactions that were searched again, with 2.5 times the effort and other random starts, 0 of 263 species and 2 of 32 saddles came out over 4 kJ/mol lower. The largest fall in a barrier was 41 kJ/mol (13%). The reaction enthalpies moved by a mean of 0.1 kJ/mol (0.04%). That leaves out 1 whose repeat hadn't ended.", "products_less_reactants": {"enthalpy_at_298_K_kJ_per_mol": {"ωB97M-V": 164.9, "PBE0-D3(BJ)": 156.6, "r²SCAN-D4": 155.4, "ωB97M(2)": 164.5}, "agreement": "The 4 values agree on its sign. They span 10 kJ/mol, or 6% of ωB97M-V's.", "its_parts_kJ_per_mol": {"ωB97M-V electronic energy": 171.6, "spin–orbit shift": 0.0, "PBE0-D3(BJ) zero-point energy": -9.5, "heating to 298 K": 2.9}, "PBE0-D3(BJ)_entropy_at_298_K_J_per_mol_K": 218, "ωB97M-V_Gibbs_energy_at_1_bar_kJ_per_mol": {"298 K": 100, "500 K": 56, "700 K": 15}, "D3(BJ)_dispersion's_part_of_PBE0's_value_kJ_per_mol": 57.0}, "ceilings_on_the_rate": {"method": "A rough ceiling, as no path was searched: the equilibrium constant, times the rate at which the two products would rejoin if every collision of hard spheres 5 Å across did so, and at most kT/h. A barrier to rejoining, a change of spin or the need to line up makes the real rate lower, perhaps by powers of ten. It's the forward rate alone, in the high-pressure limit, so a small molecule at a reactor's pressure can be far slower, and a surface far faster. The rates aren't checked against measurements, and an error of 10 kJ/mol changes one 8-fold at 300 °C. The methods share their entropies, whose error can be tenfold too, and isn't in the spread.", "200 °C": {"log10_of_the_rate_per_s": {"ωB97M-V": 2.4, "PBE0-D3(BJ)": 3.3, "r²SCAN-D4": 3.5, "ωB97M(2)": 2.5}, "spread_across_methods_in_powers_of_ten": 1.1, "in_ωB97M-V": {"set_by": "the products' parting", "ΔH_kJ_per_mol": 163, "log10_of_the_prefactor_of_exp(−ΔH/RT)_per_s": 20.4}}, "300 °C": {"log10_of_the_rate_per_s": {"ωB97M-V": 5.5, "PBE0-D3(BJ)": 6.3, "r²SCAN-D4": 6.4, "ωB97M(2)": 5.5}, "spread_across_methods_in_powers_of_ten": 0.9, "in_ωB97M-V": {"set_by": "the products' parting", "ΔH_kJ_per_mol": 161, "log10_of_the_prefactor_of_exp(−ΔH/RT)_per_s": 20.2}}, "400 °C": {"log10_of_the_rate_per_s": {"ωB97M-V": 7.6, "PBE0-D3(BJ)": 8.3, "r²SCAN-D4": 8.4, "ωB97M(2)": 7.7}, "spread_across_methods_in_powers_of_ten": 0.7, "in_ωB97M-V": {"set_by": "the products' parting", "ΔH_kJ_per_mol": 159, "log10_of_the_prefactor_of_exp(−ΔH/RT)_per_s": 20.0}}}, "species": [{"species": "[Ga(NMe2)3]2", "name": "tris(dimethylamido)gallium dimer", "formula": "C12H36Ga2N6", "spin": "singlet", "starts_relaxed": {"by the learned potential": 72, "by DFT, until clearly higher": 3}, "in_PBE0-D3(BJ)": {"bonds_to_the_centre": [{"ligand": "NMe2", "count": 2, "distances_Å": {"Ga–N": 1.864}, "bond_order": 0.81, "relaxed_force_constant_N_per_m": 275, "ligand's_intrinsic_charge_e": -0.36}, {"ligand": "NMe2", "count": 2, "distances_Å": {"Ga–N": 1.848}, "bond_order": 0.86, "relaxed_force_constant_N_per_m": 306, "ligand's_intrinsic_charge_e": -0.35}, {"ligand": "NMe2", "count": 2, "binds": "bridging", "distances_Å": {"Ga–N": [2.016, 2.026]}, "sum_of_those_bonds'_orders": 1.06, "ligand's_intrinsic_charge_e": -0.19}], "angles_degrees": {"N–Ga–N": [87, 110, 112, 114, 115, 116]}, "distance_between_the_centres_Å": 2.889, "bond_order_between_the_centres": 0.05, "centre's_charge_e": {"intrinsic": 0.91, "Bader": 1.72}, "dipole_moment_D": 0.77, "highest_filled_level_eV": -5.46, "orbital_gap_eV": 5.14, "zero_point_energy_kJ_per_mol": 1299.5, "entropy_at_298_K_J_per_mol_K": 789, "strongest_harmonic_infrared_bands_[cm⁻¹,km/mol]": [[999, 210], [1015, 220], [2936, 547], [2948, 542], [2985, 269]], "atoms_Å": "Ga 0.000 0.000 0.000; C -1.083 1.900 -1.891; N -1.043 0.529 -1.451; C -1.162 -0.358 -2.580; H -2.053 2.136 -2.354; H -0.311 2.130 -2.646; H -0.943 2.595 -1.064; H -1.057 -1.402 -2.286; H -2.144 -0.251 -3.065; H -0.404 -0.163 -3.358; C 2.328 0.300 -1.590; N 1.811 -0.162 -0.329; C 2.860 -0.574 0.557; H 1.518 0.615 -2.249; H 3.011 1.156 -1.471; H 2.893 -0.487 -2.112; H 3.463 -1.386 0.121; H 2.471 -0.940 1.506; H 3.559 0.247 0.787; C -1.154 2.309 1.522; N -0.471 1.028 1.681; C 0.719 1.220 2.515; H -0.488 3.060 1.084; H -2.030 2.201 0.885; H -1.488 2.689 2.494; H 0.471 1.790 3.415; H 1.123 0.261 2.836; H 1.497 1.763 1.970; Ga -1.686 -0.456 2.301; C -4.452 -0.253 2.960; N -3.454 -0.097 1.939; C -3.996 0.356 0.690; H -5.225 -0.984 2.675; H -4.975 0.693 3.176; H -4.002 -0.598 3.892; H -3.217 0.462 -0.069; H -4.750 -0.343 0.292; H -4.499 1.332 0.789; C -1.595 -2.350 4.435; N -1.220 -1.028 4.007; C -1.284 -0.092 5.100; H -1.581 -3.054 3.600; H -0.898 -2.732 5.194; H -2.604 -2.394 4.880; H -2.278 -0.046 5.577; H -1.040 0.920 4.769; H -0.566 -0.357 5.890; C -1.813 -2.354 0.084; N -0.839 -1.615 0.886; C 0.164 -2.550 1.402; H -2.378 -3.051 0.711; H -2.518 -1.671 -0.386; H -1.314 -2.937 -0.697; H 0.848 -2.869 0.610; H 0.742 -2.091 2.204; H -0.317 -3.441 1.816"}}, {"species": "Ga(NMe2)3", "name": "tris(dimethylamido)gallium", "formula": "C6H18GaN3", "spin": "singlet", "starts_relaxed": {"by the learned potential": 32, "by DFT, until clearly higher": 1}, "in_PBE0-D3(BJ)": {"bonds_to_the_centre": [{"ligand": "NMe2", "count": 3, "distances_Å": {"Ga–N": 1.815}, "bond_order": 0.93, "relaxed_force_constant_N_per_m": 361, "ligand's_intrinsic_charge_e": -0.31}], "angles_degrees": {"N–Ga–N": [120]}, "centre's_charge_e": {"intrinsic": 0.94, "Bader": 1.67}, "dipole_moment_D": 0.0, "highest_filled_level_eV": -5.77, "orbital_gap_eV": 5.49, "zero_point_energy_kJ_per_mol": 645.0, "entropy_at_298_K_J_per_mol_K": 504, "strongest_harmonic_infrared_bands_[cm⁻¹,km/mol]": [[1016, 371], [1251, 190], [2963, 776], [2990, 340], [3110, 118]], "atoms_Å": "Ga 0.000 0.000 0.000; C 1.768 -1.932 -1.169; N 0.736 -0.951 -1.360; C 0.346 -0.796 -2.735; H 2.694 -1.666 -1.701; H 2.012 -2.042 -0.111; H 1.458 -2.921 -1.539; H -0.414 -0.021 -2.841; H -0.063 -1.728 -3.155; H 1.201 -0.508 -3.366; C 2.383 0.299 1.571; N 0.947 0.287 1.522; C 0.334 0.527 2.800; H 2.780 -0.487 2.232; H 2.766 1.259 1.948; H 2.809 0.145 0.578; H 0.599 1.516 3.206; H -0.753 0.478 2.727; H 0.648 -0.219 3.545; C -2.679 0.084 -1.023; N -1.683 0.661 -0.162; C -2.152 1.814 0.557; H -2.295 -0.805 -1.524; H -3.012 0.790 -1.799; H -3.574 -0.217 -0.459; H -1.359 2.240 1.172; H -2.998 1.572 1.218; H -2.497 2.603 -0.128"}}], "notes_on_the_results": {"remarks": ["The dimer is bridged by 2 NMe2."]}, "run_times": ["search over shapes, conformers and spins, with the learned potential OrbMol-v2, 2 runs (28 to 56 atoms): 234 to 1,365 s each on 4 vCPUs (AMD EPYC).", "PBE0-D3(BJ) relaxations and vibrations, in the DFT code (56 atoms): 1,414 s on 32 vCPUs (AMD EPYC).", "single points in four functionals, with PBE0's charges and bond orders, in the DFT code (56 atoms): 457 s on 32 vCPUs (AMD EPYC).", "PBE0-D3(BJ) relaxations and vibrations, in the DFT code (28 atoms): 176 s on 16 vCPUs (AMD EPYC).", "single points in four functionals, with PBE0's charges and bond orders, in the DFT code (28 atoms): 123 s on 16 vCPUs (AMD EPYC)."]}